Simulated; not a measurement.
{"formula": "Ti3Nb2Al3", "space_group": "Immm", "property": "plasma frequency and Fermi velocity", "method": {"name": "r²SCAN", "program": "The DFT code and BoltzTraP2 26.3.1", "known_error": "In our tests on 28 metals, its plasma frequencies missed the measured ones by 13% in the median and were mostly too high, most of all in the magnets Fe and FeSn, at 1.7 and 2.6 times the measured."}, "notes": ["BoltzTraP2 interpolated the bands from 4978 irreducible k-points. The sums over the Fermi surface are at 300 K, without spin–orbit coupling, averaged over magnetic domains. The plasma frequency is Drude's, unscreened. All electrons are taken to have one mean free path λ, which isn't calculated. Correlations that make electrons heavier are left out.", "These are the figures of the magnetic order that is given, and can change much with that order."], "caution": "The crystal's structure or ground state is in some doubt; see the notes after the results.", "structure": {"cell": {"a": 3.848, "b": 4.127, "c": 16.853}, "sites": [["Ti", "2a", 0, 0, 0], ["Ti", "4j", 0.5, 0, 0.1181], ["Nb", "4i", 0, 0, 0.2446], ["Al", "2c", 0.5, 0.5, 0], ["Al", "4j", 0.5, 0, 0.3754]], "relaxed_in": "r²SCAN", "starting_structure": "a calculated one from the Alexandria database"}, "values": {"plasma_frequency_eV": 2.63, "rms_fermi_velocity_1e5_m_per_s": 2.64, "resistivity_times_mean_free_path_1e-16_ohm_m2": 20.2, "lowest_plasma_frequency_eV": 2.34, "highest_plasma_frequency_eV": 2.92, "resistivity_times_mean_free_path_along_best_axis_1e-16_ohm_m2": 17.0, "resistivity_times_mean_free_path_along_worst_axis_1e-16_ohm_m2": 24.6}, "ground_state": {"method": "r²SCAN", "program": "dft", "energy_above_hull_meV_per_atom": 64, "magnetic_order": "antiferromagnetic"}, "notes_on_the_results": {"notes": ["The plasma frequency is 2.92 eV along a, 2.61 along b and 2.34 along c, with a root mean square of 2.63. On their own k-mesh, these sums have 0.64 states per eV and atom at the Fermi level.", "The resistivity times λ is 17.0 × 10⁻¹⁶ Ω m² along a, 20.2 along b and 24.6 along c, with a harmonic mean of 20.2.", "The remaining notes are on the crystal's structure and ground state.", "DFT often gives a metal weak moments that the real one lacks, so this one's may not be real.", "In its magnetic order, a distortion strains the crystal by up to 0.4% and shifts atoms by up to 0.01 Å, which is averaged out in the structure that is given."]}, "run_times": {"this_property": ["r²SCAN single point with band energies, 20 runs (16 atoms, 400 k-points, spin-polarised): from 34 s (bands at 82 k-points) to 90 s (bands at 320 k-points) on 16 vCPUs (AMD EPYC), summing to 19 min.", "BoltzTraP2, band interpolation and Boltzmann transport, 4 runs (16 atoms, 24 bands): from 4 s (82 irreducible k-points) to 22 s (1,886 irreducible k-points) on 4 vCPUs (AMD EPYC), summing to 39 s.", "BoltzTraP2, band interpolation and Boltzmann transport (16 atoms, 24 bands, 4,978 irreducible k-points): 85 s on 32 vCPUs (AMD EPYC).", "Together these used 6.0 vCPU-hours."]}}